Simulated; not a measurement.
{"formula": "Sr4Zr4O11", "space_group": "Pm", "property": "pair of antisites", "of": {"defect": "Sr and Zr on each other's sites", "charge": 0}, "method": {"name": "r²SCAN supercell, relaxed in a fixed cell", "program": "dft", "known_error": "It wasn't checked against measurement; in our tests larger cells changed it by up to 0.52 eV, and may change it by more where the two atoms aren't neighbours or leave their sites."}, "notes": ["Two nearby atoms of unlike elements, from among Sr and Zr, were exchanged in a supercell of 76 atoms that repeats every 11.6 Å, and all atoms were relaxed in the fixed cell.", "Only the neutral defect was calculated, though in a crystal with a gap a charged one may cost less.", "An element's sites are numbered in the order in which the structure lists them."], "caution": "The crystal's structure or ground state is in some doubt; see the notes after the results.", "structure": {"cell": {"a": 5.8, "b": 8.219, "c": 5.841, "beta": 90.09}, "sites": [["Sr", "1a", 0, 0, 0], ["Sr", "1a", 0.4911, 0, 0.5046], ["Sr", "1b", 0.4974, 0.5, 0.4575], ["Sr", "1b", 0.9775, 0.5, 0.942], ["Zr", "2c", 0.4949, 0.2492, 0.9752], ["Zr", "2c", 0.9938, 0.2507, 0.4728], ["O", "1a", 0.5713, 0, 0.9492], ["O", "1a", 0.9277, 0, 0.4508], ["O", "1b", 0.0622, 0.5, 0.492], ["O", "2c", 0.2116, 0.2134, 0.7583], ["O", "2c", 0.2835, 0.2164, 0.2567], ["O", "2c", 0.7112, 0.2834, 0.6877], ["O", "2c", 0.7797, 0.2866, 0.1867]], "relaxed_in": "r²SCAN", "starting_structure": "a calculated one from the Open Quantum Materials Database"}, "values": {"energy_to_exchange_two_nearby_atoms_eV": 2.88}, "ground_state": {"method": "r²SCAN", "program": "dft", "energy_above_hull_meV_per_atom": 57, "magnetic_order": "none"}, "notes_on_the_results": {"notes": ["The cheapest pair is Sr3–Zr1 (3.66 Å), whose exchange takes 2.88 eV.", "The mean distance to the atoms that were nearest to each site goes from 2.55 to 2.07 Å with Zr on Sr3's site (3 O) and from 2.09 to 2.37 Å with Sr on Zr1's site (5 O). The distances that shorten by 0.4 Å or more, to under 3.6 Å, are 3 O–Zr from 2.55 to 2.07 Å, 1 Zr–Zr from 3.66 to 3.25 Å, 1 O–Zr from 2.89 to 2.34 Å, 1 O–Zr from 3.38 to 2.82 Å, 2 O–O from 3.57 to 3.03 Å and 1 O–O from 4.32 to 3.50 Å. One O atom moves by 0.8 Å.", "The crystal's gap in r²SCAN is 0.21 eV, and the swap leaves no level deep in it, and no free electrons or holes.", "One Sr lies 6.8 Å away, about as far as the supercell reaches, yet its bond to one O, which is 4.9 Å from the defect, goes from 2.89 to 2.75 Å. So the distortion may be that of the defect and its copies together, and a lone one's may differ. A learned potential (PET-OMat) gave DFT its first guesses, and found no other low minimum by pushing the atoms around this pair, leaving aside any in which it goes back. Also relaxed: Sr4–Zr1 (3.48 Å), 0.03 eV higher; Sr4–Zr1 (3.65 Å), 0.12 eV higher; Sr3–Zr1 (3.49 Å) from a pushed guess, 0.19 eV higher; Sr3–Zr1 (3.49 Å) from its first guess, 0.23 eV higher; Sr3–Zr2 (3.57 Å), 0.29 eV higher; Sr4–Zr2 (3.42 Å), 0.31 eV higher; Sr4–Zr2 (3.72 Å), 0.35 eV higher; Sr3–Zr2 (3.53 Å), 0.37 eV higher; Sr1–Zr1 (3.53 Å) from its first guess, 0.68 eV higher; Sr2–Zr1 (3.43 Å), 0.75 eV higher; Sr1–Zr1 (3.58 Å), 0.77 eV higher; Sr2–Zr1 (3.71 Å), 0.81 eV higher; and 3 more. Further pairs were relaxed only with that potential, which puts Sr1–Zr2 (3.45 Å) and Sr2–Zr2 (3.55 Å) higher, though it can misrank them.", "The remaining notes are on the crystal's structure and ground state.", "In r²SCAN, a gap as narrow as this crystal's is often half the real one, or less."]}, "run_times": {"this_property": ["The learned potential PET-OMat, relaxations of a supercell with an antisite pair (76 atoms, 16 defect positions): 85 s on 16 vCPUs (AMD EPYC).", "r²SCAN relaxation in a fixed cell, 8 runs (76 atoms, 2×2×2 k-mesh): from 5 s (6 steps) to 7 s (spin-polarised, 6 steps) on one H100 GPU, summing to 44 s.", "r²SCAN relaxation in a fixed cell, 6 runs (76 atoms, 2×2×2 k-mesh): from 81 s (6 steps) to 3.7 min (7 steps) on 4 vCPUs, summing to 15 min.", "r²SCAN relaxation in a fixed cell, 10 runs (76 atoms, 2×2×2 k-mesh): from 23 s (8 steps) to 4.7 min (spin-polarised, 8 steps) on 16 vCPUs, summing to 19 min.", "r²SCAN single point, 27 runs: from 23 s (19 atoms, 32 k-points) to 20 min (76 atoms, 2×2×2 k-mesh, spin-polarised) on 4 vCPUs, summing to 2.9 h.", "r²SCAN single point, 3 runs (76 atoms, 2×2×2 k-mesh, spin-polarised): 5 to 7 s each on one H100 GPU, summing to 19 s.", "r²SCAN single point, 11 runs: from 13 s (19 atoms, 192 k-points) to 10 min (76 atoms, 48 k-points, spin-polarised) on 16 vCPUs, summing to 39 min.", "Together these used 28 vCPU-hours and 62 s of an H100.", "Its runs, timed or not, include those on the perfect crystal."]}}